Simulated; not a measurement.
{"formula": "CuMn3O8", "space_group": "R-3m", "property": "magnetic ground state among collinear orders", "method": {"name": "r²SCAN+U (U = 3 eV on Cu and 1.7 eV on Mn)", "program": "dft", "known_error": "On oxides and halides with a U in our tests, it told rightly whether a magnet has a net moment or is an antiferromagnet in 158 of 184, missed measured ordered moments by 0.3 μB on average, and gave an order to 10 of 11 that really have none. Its competing phases and elements may have used any of our builds. Put on one zero, their energies agreed within 0.13 meV per atom in nine of ten, but about one magnetic run in fifty ended in another state."}, "notes": ["The moments are spins alone, and a site's is that within a sphere whose radius is about 0.4 of its atom's shortest bond.", "A label such as O1 counts that element's sites, in the structure's order."], "caution": "Some of these results are doubtful; see the notes after them.", "structure": {"cell": {"a": 5.685, "c": 14.115}, "sites": [["Cu", "3a", 0, 0, 0], ["Mn", "9d", 0.5, 0, 0.5], ["O", "6c", 0, 0, 0.2356], ["O", "18h", 0.1491, 0.8509, 0.0904]], "relaxed_in": "r²SCAN+U (U = 3 eV on Cu and 1.7 eV on Mn)", "starting_structure": "a calculated one from the Alexandria database"}, "values": {"magnetic_order": "antiferromagnetic", "kind_of_order_is_decided_in_this_method": true, "net_moment_μB_per_formula_unit": 0.0, "site_moments_μB": {"Cu": [0.46, -0.46], "Mn": [2.62, -2.62, 2.59, -2.59], "O1": [0.05, -0.05, 0.0], "O2": {"from": -0.23, "to": 0.23}}, "list_of_orders": [{"order": "parallel spins on Mn with Cu opposed", "energy_meV_per_magnetic_atom": 0}, {"order": "the ground state's order (spins opposed in 1/3 of the Mn–Mn pairs at 2.85 Å, 2/3 at 4.93 Å and 1/3 at 4.97 Å)", "energy_meV_per_magnetic_atom": 3.8}, {"order": "spins opposed in none of the Mn–Mn pairs at 2.85 Å, none at 4.93 Å and all at 4.97 Å (0.6 μB on Cu)", "energy_meV_per_magnetic_atom": 17.7}, {"order": "spins opposed in 2/3 of the Mn–Mn pairs at 2.85 Å, 2/3 at 4.93 Å and 2/3 at 4.97 Å (0.6 μB on Cu)", "energy_meV_per_magnetic_atom": 22}]}, "ground_state": {"method": "r²SCAN+U", "program": "dft", "energy_above_hull_meV_per_atom": 176}, "notes_on_the_results": {"notes": ["By their coarse meshes of k-points, the list's energies can be several meV off.", "Another structure of this formula, one from the Materials Project in space group R-3m too but with its atoms arranged differently, lies 6 meV per atom below the crystal.", "Spins are opposed in 1/3 of the Mn–Mn pairs at 2.84 Å. The spins form (101) layers 2.3 Å apart, two up and two down.", "This is the lowest state found from 16 collinear starts. The list's distances and energies, per Mn, are from rougher runs with fewer k-points, on the structure relaxed from parallel spins. With the two compared states relaxed and with the full k-points, this state lies 14.4 meV per Mn below the state whose large Mn spins are parallel. The list leaves out further states, from +26 up.", "In its magnetic order, a distortion strains the crystal by up to 1.2% and shifts atoms by up to 0.05 Å, which is averaged out in the structure that is given. Before that averaging, Mn has 6 O (2 at 1.88, 2 at 1.90 and 2 at 1.91 Å).", "The electrons with a U may settle in several states, and this is the lowest that a search found in this cell.", "The crystal comes out as a metal with its U, which suits insulators: a U favours moments, and an order of charges or orbitals that would open a gap can be missed."]}}